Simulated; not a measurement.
{"series": "Ti(C6H6)2* → Ti(cyclo[CCHCHCHCHCH])(C6H6)* + H* (C6H6 is benzene, C6H6) on C54-TiSi₂(111)", "what_changes": "the layer that covers the face", "about": "These values are gathered from the members' own records, and the series may have further members that aren't given here. A pair of members is compared in the methods that have both. The methods disagree on it if two put it in opposite orders, each by more than any stated margin, and it's otherwise too close to tell if one is within that margin. Signs are counted likewise. A percentage is null where the mean size is within the margin. Agreement between methods doesn't show that they're right.", "quantities": [{"quantity": "the top above the free molecule, in eV", "methods_and_checks": ["Plane-wave PAW DFT. rev-vdW-DF2 made the structures and vibrations, from starts that learned potentials proposed, and r²SCAN+rVV10, optB88-vdW and RPBE are single points on those structures. optB88-vdW is close kin to rev-vdW-DF2, so their agreement shows little. RPBE has no dispersion, so it binds large fragments too weakly, to the slab and to each other. A star marks what is adsorbed. Energies are electronic, with no zero-point energy unless they say so. PET-MAD ran with D3 dispersion. A covered cell keeps its whole layer, and no barrier to getting through that is counted. Against 15 barriers of small molecules on Ru, Rh, Ir and NiAl, derived from measurements (three are those of functionals that match molecular beams, one of them RPBE), the mean absolute error was 0.41 eV (46% of the mean size) in rev-vdW-DF2, 0.50 (55%) in r²SCAN+rVV10, 0.35 (39%) in optB88-vdW and 0.16 (18%) in RPBE. On average rev-vdW-DF2 put the 7 from the gas 0.56 eV (77%) too low, the 5 splittings on the surface 0.29 eV (31%) too low and the 3 recombinations 0.28 eV (22%) too high. In rev-vdW-DF2, 29 differences between them of over 0.2 eV (0.87 on average) were 58% off, and 86% had the right sign. So rev-vdW-DF2 missed our pass mark (0.2 eV and 25%, with differences under 50% off and 85% right in sign). RPBE met it. Trends between faces are barely tested. No measured case had a halogen, a precursor or a large ligand, or was on Mo or a silicide. That check is of clean faces. Among spectators only two values were checked, water's binding among O on Ru and CO's barrier to burning among O on Rh (with 0.44 of a layer, against the measured 0.5), and the mean absolute error was 0.18 eV (20% of the mean size) in rev-vdW-DF2, 0.33 (37%) in r²SCAN+rVV10, 0.18 (21%) in optB88-vdW and 0.27 (30%) in RPBE. These are too few for a pass."], "members": [{"member": "none", "rev-vdW-DF2": -0.48, "r²SCAN+rVV10": -0.55, "optB88-vdW": -0.46, "RPBE": 0.99}, {"member": "C6H6*, 3 in the cell, or 1.7 a nm² (C6H6 is benzene, C6H6)", "note": "Its own record lists doubts.", "rev-vdW-DF2": -0.64, "r²SCAN+rVV10": -0.63, "optB88-vdW": -0.8, "RPBE": 1.32}, {"member": "N(CH3)2*, 7 in the cell, or 3.9 a nm²", "note": "Its own record lists doubts. ", "rev-vdW-DF2": 1.29, "r²SCAN+rVV10": 1.27, "optB88-vdW": 1.04, "RPBE": 3.89}, {"member": "I*, 10 in the cell, or 5.5 a nm²", "note": "Its own record lists doubts.", "rev-vdW-DF2": -0.3, "r²SCAN+rVV10": -0.53, "optB88-vdW": -0.5, "RPBE": 1.94}, {"member": "CH3*, 14 in the cell, or 7.7 a nm²", "note": "Its own record lists doubts. ", "rev-vdW-DF2": 1.78, "r²SCAN+rVV10": 1.79, "optB88-vdW": 1.68, "RPBE": 4.68}, {"member": "Cl*, 16 in the cell, or 8.8 a nm²", "note": "On the lowest proposed path DFT couldn't converge this step's saddle, so the barrier is only an estimate, which may be too high or too low. Its own record lists doubts. ", "r²SCAN+rVV10": -0.54, "optB88-vdW": -0.58, "RPBE": 1.71}, {"member": "Si*, 16 in the cell, or 8.8 a nm²", "note": "Its own record lists doubts.", "r²SCAN+rVV10": -0.98, "optB88-vdW": -0.81, "RPBE": 0.76}, {"member": "H*, 24 in the cell, or 13.2 a nm²", "note": "Its own record lists doubts. ", "r²SCAN+rVV10": 0.23, "optB88-vdW": 0.08, "RPBE": 1.6}, {"member": "Si*, 28 in the cell, or 15.4 a nm²", "note": "Its own record lists doubts.", "rev-vdW-DF2": -0.69, "r²SCAN+rVV10": -0.9, "optB88-vdW": -0.72, "RPBE": 1.18}, {"member": "Ti*, 32 in the cell, or 17.6 a nm²", "note": "Its own record lists doubts.", "rev-vdW-DF2": -4.08, "r²SCAN+rVV10": -4.3, "optB88-vdW": -3.94, "RPBE": -1.49}]}]}